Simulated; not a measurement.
{"formula": "Sc(IO3)3", "space_group": "R-3", "property": "relaxed structure and formation energy", "method": {"name": "r²SCAN+rVV10", "program": "our DFT code", "known_error": "On layered crystals in our tests, it missed measured formation enthalpies by 0.08 eV per atom and volumes by 1.9% on average. Its competing phases and elements may have used one too. Put on one zero, their energies agreed within 0.13 meV per atom in nine of ten, but about one magnetic run in fifty ended in another state."}, "notes": ["A learned potential took the relaxation's first steps, and DFT finished it. No distortion of lower symmetry was looked for, except any that an order of spins or orbitals brings, so the crystal may be unstable against one.", "The values with spin–orbit coupling rest on a further run, with no atom moved. All the others leave it out. In our tests on six compounds, our DFT code and VASP differed by 0.01 eV per atom on average in the coupling's effect on the formation energy.", "The hull is built from a list of measured and predicted phases of these elements, in the same method. Most of those were relaxed by a learned potential and then loosely by DFT, which in a few left the potential's cell as it was.", "In our tests the cohesive energies of 22 transition metals missed by 0.4 eV per atom on average, and a compound carries its elements' errors in proportion.", "A label such as O1 counts that element's sites, in the structure's order.", "The formation energy is relative to hcp Sc (ferromagnetic in r²SCAN+rVV10, unlike the real metal; the moments lower that metal by about 40 meV per Sc atom), solid I₂ and O₂ molecules.", "Our list of phases has no other structure of this formula, so none was compared.", "The gap in r²SCAN+rVV10 is typically 20 to 30% too narrow, by our tests."], "structure": {"cell": {"a": 9.724, "c": 13.904}, "sites": [["Sc", "6c", 0, 0, 0.1752], ["I", "18f", 0.0043, 0.296, 0.5816], ["O", "18f", 0.0247, 0.7558, 0.5456], ["O", "18f", 0.0267, 0.1835, 0.2669], ["O", "18f", 0.0363, 0.195, 0.9073]], "relaxed_in": "r²SCAN+rVV10", "before_relaxation": {"source": "a measured one from the Crystallography Open Database", "space_group": "R-3", "cell": {"a": 9.738, "c": 13.938}, "sites": [["Sc", "6c", 0, 0, 0.1745], ["I", "18f", 0.0033, 0.2976, 0.5805], ["O", "18f", 0.0229, 0.7531, 0.5462], ["O", "18f", 0.0242, 0.1825, 0.2669], ["O", "18f", 0.035, 0.194, 0.9073]]}}, "values": {"formation_energy_eV_per_atom": -1.065, "energy_above_hull_meV_per_atom": 0, "cohesive_energy_eV_per_atom": 3.7, "band_gap_eV": 4.25, "gap_is_direct": false, "least_direct_gap_eV": 4.32, "density_g_per_cm3": 4.99, "volume_Å3_per_atom": 14.6, "magnetic_order": "none", "formation_energy_with_spin_orbit_eV_per_atom": -1.05, "band_gap_with_spin_orbit_eV": 4.19, "least_direct_gap_with_spin_orbit_eV": 4.26, "dimensions_of_bonding": 2, "is_polar": false, "nearest_neighbours_Å": {"I–O": 1.81, "Sc–O": 2.09}, "neighbours": {"Sc": "6 O (3 at 2.09 and 3 at 2.10 Å) [ScO₆ octahedron]", "I": "3 O (1 at 1.81, 1 at 1.82 and 1 at 1.83 Å) [IO₃ trigonal pyramid]", "O1": "1 I at 1.82 Å", "O2": "1 I at 1.83 Å and 1 Sc at 2.10 Å (I–O–Sc 134°)", "O3": "1 I at 1.81 Å and 1 Sc at 2.09 Å (I–O–Sc 138°)"}, "lowest_mixture_of_other_formulas": [{"formula": "I2O5", "space_group": "P2_1/c", "share_of_atoms": 0.754, "formation_energy_eV_per_atom": -0.289, "structure_is_from": "the Materials Project"}, {"formula": "Sc6IO12", "space_group": "R-3", "share_of_atoms": 0.244, "formation_energy_eV_per_atom": -3.156, "structure_is_from": "Alexandria"}, {"formula": "I2", "share_of_atoms": 0.003}], "energy_above_that_mixture_meV_per_atom": -79}, "measured": ["Measured at an unlisted temperature: a = 9.738 Å and c = 13.938 Å (Hector et al., Zeitschrift für anorganische und allgemeine Chemie 628, 198, 2002; COD 1535179). The relaxed volume is 0.5% smaller. In the measured cell, the relaxed fractional coordinates put every atom within 0.03 Å of its measured place.", "Measured on Sc(IO3)3 (P63): band gap 4.52 eV (UV-vis-NIR optical absorption edge).", "Measured: volume 14.67 Å³/atom (diffraction)."], "notes_on_the_results": {"notes": ["Through its 6 O, Sc shares corners with 6 I. Through its 3 O, I shares corners with 2 Sc.", "The strongest bonds, judged by their lengths, form layers, and the shortest contact between those is O–O at 2.77 Å.", "The relaxed crystal is itself among the listed phases, one from the Materials Project, and the Materials Project or the COD lists a sample in its space group.", "No moments survive from a start with parallel spins.", "The band gap is indirect, from a point near k = (0.07, 0.41, 0.61) to the zone-boundary point k = (0, 0, 1.5). The least direct gap lies at the zone-boundary point k = (0, 0, 1.5). Here k is in the reciprocal axes of the conventional cell."]}, "run_times": {"relaxation_and_ground_state": ["Our DFT code, r²SCAN+rVV10 single point (26 atoms, 3×3×3 k-mesh, spin-polarised): 7 s on 16 vCPUs (AMD EPYC).", "Our DFT code, r²SCAN+rVV10 single point (26 atoms, 3×3×3 k-mesh): 12 s on 4 vCPUs (AMD EPYC).", "Our DFT code, r²SCAN+rVV10 relaxation, 2 runs (26 atoms): 9 s (108 k-points, 2 steps) and 13 s (3×3×3 k-mesh, 10 steps) on 16 vCPUs (AMD EPYC).", "Our DFT code, r²SCAN+rVV10 single point with band energies, 3 runs (26 atoms, 32 k-points): from 10 s (bands at 15 k-points) to 14 s (bands at 55 k-points) on 16 vCPUs (AMD EPYC), summing to 37 s.", "Our DFT code, r²SCAN+rVV10+SOC single point with band energies (26 atoms, 3×3×3 k-mesh, bands at 10 k-points): 16 s on 16 vCPUs (AMD EPYC).", "Together these used 23 vCPU-minutes."]}}